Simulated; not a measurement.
{"formula": "Ba4TeSe2S", "space_group": "Imma", "property": "relaxed structure and formation energy", "method": {"name": "r²SCAN+rVV10", "program": "dft", "known_error": "On compounds with a large volume per atom in our tests, it missed measured formation enthalpies by 0.06 eV per atom and volumes by 1.7% on average. Its competing phases and elements may have used any of our builds. Put on one zero, their energies agreed within 0.13 meV per atom in nine of ten, but about one magnetic run in fifty ended in another state."}, "notes": ["A learned potential took the relaxation's first steps, and DFT finished it. No distortion of lower symmetry was looked for, except any that an order of spins or orbitals brings, so the crystal may be unstable against one.", "The values with spin–orbit coupling rest on a further run, with no atom moved. All the others leave it out.", "The hull is built from a list of measured and predicted phases of these elements, in the same method. Most of those were relaxed by a learned potential and then loosely by DFT, which in a few left the potential's cell as it was.", "A label such as Ba1 counts that element's sites, in the structure's order.", "Our list of phases has no other structure of this formula, so none was compared.", "The gap in r²SCAN+rVV10 is typically 20 to 30% too narrow, by our tests.", "With spin–orbit coupling a gap in r²SCAN+rVV10 is usually too narrow, so it needn't be nearer the real one than the gap without."], "structure": {"cell": {"a": 9.42, "b": 9.427, "c": 13.33}, "sites": [["Ba", "8h", 0, 0.01, 0.747], ["Ba", "8i", 0.2448, 0.25, 0.5047], ["Te", "4c", 0.25, 0.25, 0.25], ["Se", "4a", 0, 0, 0], ["Se", "4d", 0.25, 0.25, 0.75], ["S", "4b", 0, 0, 0.5]], "relaxed_in": "r²SCAN+rVV10", "before_relaxation": {"source": "a calculated one from the Alexandria database", "space_group": "Imma", "cell": {"a": 9.521, "b": 9.534, "c": 13.48}, "sites": [["Ba", "8h", 0, 0.0097, 0.7469], ["Ba", "8i", 0.2449, 0.25, 0.5046], ["Te", "4c", 0.25, 0.25, 0.25], ["Se", "4a", 0, 0, 0], ["Se", "4d", 0.25, 0.25, 0.75], ["S", "4b", 0, 0, 0.5]]}}, "values": {"formation_energy_eV_per_atom": -2.305, "energy_above_hull_meV_per_atom": 32, "cohesive_energy_eV_per_atom": 4.79, "band_gap_eV": 2.11, "gap_is_direct": true, "least_direct_gap_eV": 2.11, "density_g_per_cm3": 4.86, "volume_Å3_per_atom": 36.99, "magnetic_order": "none", "formation_energy_with_spin_orbit_eV_per_atom": -2.304, "band_gap_with_spin_orbit_eV": 1.93, "least_direct_gap_with_spin_orbit_eV": 1.93, "dimensions_of_bonding": 3, "is_polar": false, "nearest_neighbours_Å": {"Ba–Se": 3.27, "Ba–S": 3.29, "Ba–Te": 3.4}, "neighbours": {"Ba1": "3 Se (2 at 3.27 and 1 at 3.37 Å), 1 S at 3.29 Å and 2 Te at 3.40 Å [BaSe₃STe₂ octahedron]", "Ba2": "3 Se (1 at 3.27 and 2 at 3.37 Å), 2 S at 3.30 Å and 1 Te at 3.40 Å [BaSe₃S₂Te octahedron]", "Te": "6 Ba at 3.40 Å", "Se1": "6 Ba at 3.37 Å", "Se2": "6 Ba at 3.27 Å", "S": "6 Ba (2 at 3.29 and 4 at 3.30 Å)"}, "lowest_mixture_of_other_formulas": [{"formula": "BaSe", "space_group": "Fm-3m", "share_of_atoms": 0.5, "formation_energy_eV_per_atom": -2.395, "structure_is_from": "the Materials Project"}, {"formula": "BaS", "space_group": "Fm-3m", "share_of_atoms": 0.25, "formation_energy_eV_per_atom": -2.448, "structure_is_from": "the Materials Project"}, {"formula": "BaTe", "space_group": "Fm-3m", "share_of_atoms": 0.25, "formation_energy_eV_per_atom": -2.114, "structure_is_from": "the Materials Project"}], "energy_above_that_mixture_meV_per_atom": 32}, "notes_on_the_results": {"notes": ["Through its 2 Te, 3 Se and 1 S, Ba1 shares edges with 12 Ba, and corners with 6 Ba (Ba–Se/S/Te–Ba 180°). Through its 1 Te, 3 Se and 2 S, Ba2 shares edges with 12 Ba, and corners with 6 Ba (Ba–Se/S/Te–Ba 180°).", "The formation energy is relative to bcc Ba, trigonal Te, trigonal Se and orthorhombic S₈.", "No moments survive from a start with parallel spins.", "The band gap is direct, at Γ."]}, "run_times": {"relaxation_and_ground_state": ["The learned potential PET-MAD, first guess at the structure, which DFT may not use (16 atoms): 19 s on 4 vCPUs (AMD EPYC).", "r²SCAN+rVV10 single point, 2 runs (16 atoms, 16 k-points): 14 s and 28 s (spin-polarised) on 4 vCPUs (AMD EPYC).", "r²SCAN+rVV10 relaxation, 2 runs (16 atoms): 11 s (72 k-points, 2 steps) and 12 s (16 k-points, 5 steps) on 16 vCPUs (AMD EPYC).", "r²SCAN+rVV10 single point with band energies (16 atoms, 16 k-points, bands at 55 k-points): 18 s on 16 vCPUs (AMD EPYC).", "r²SCAN+rVV10 single point with band energies (16 atoms, 16 k-points, bands at 4 k-points): 16 s on 4 vCPUs (AMD EPYC).", "r²SCAN+rVV10+SOC single point with band energies, 2 runs (16 atoms, 16 k-points): 15 s (bands at 9 k-points) and 43 s (with a search for the band edges over many further k-points) on 16 vCPUs (AMD EPYC).", "Together these used 32 vCPU-minutes."]}}